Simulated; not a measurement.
{"formula": "Y6Cu5Zn", "space_group": "Cmmm", "property": "electric field gradients and quadrupole couplings", "method": {"name": "r²SCAN", "program": "dft", "known_error": "In our tests on 74 crystals, 83 quadrupole couplings of various elements lay typically 10% from the measured ones, and within 25% four times in five, though small ones can be far off."}, "caution": "Some of these results are doubtful; see the notes after them.", "structure": {"cell": {"a": 4.922, "b": 14.76, "c": 6.956}, "sites": [["Y", "4k", 0, 0, 0.2452], ["Y", "8n", 0, 0.3314, 0.2481], ["Cu", "2b", 0.5, 0, 0], ["Cu", "4i", 0, 0.1665, 0], ["Cu", "4j", 0, 0.162, 0.5], ["Zn", "2c", 0.5, 0, 0.5]], "relaxed_in": "r²SCAN", "starting_structure": "a calculated one from the Alexandria database"}, "values": {"sites": null}, "ground_state": {"method": "r²SCAN", "program": "dft", "energy_above_hull_meV_per_atom": 19, "magnetic_order": "none"}, "notes_on_the_results": {"notes": ["The gradients are for atoms at rest. Vzz is the tensor's principal value of largest size, in 10²¹ V/m², and η its asymmetry. C_Q is the size of eQVzz/h, for ⁶³Cu, which has spin 3/2 and Q = −220 mb (Stone, IAEA, INDC(NDS)-0833, 2021). A site's number counts its element's sites in the structure's order. None is given as a value, since a gradient at Cu didn't settle.", "At Cu1, Vzz = +0.74 along a and η = 0.01, so ⁶³Cu has C_Q = 3.94 MHz and its NQR line at 1.97 MHz. A coarser mesh of k-points changes it by 10%.", "The gradient at Cu2 didn't settle, since its Vzz of about −0.41 changes by 0.14 on a coarser mesh of k-points.", "The gradient at Cu3 didn't settle, since its Vzz of about −0.24 changes by 0.19 on a coarser mesh of k-points.", "By Löwdin's projections, Cu1's d orbitals hold 9.70 electrons, and dxy + dx²−y² − (dxz + dyz)/2 − dz² is 0.00, with z along the axis of Vzz. These counts move charge from anions to cations, so they compare only between sites with like neighbours, and to about 0.03 electron. A positive imbalance makes Vzz more positive, but uneven p orbitals, which aren't counted, often outweigh it.", "Vzz at other sites: Y1 +0.30 (with η = 0.94, so of unsure sign), Y2 +0.33, Zn −0.40. Vzz at Y1 is unsure, since it changes much with the k-points.", "At another element's site that isn't called unsure, a coarser mesh of k-points may change the gradient by up to a quarter, or by 0.04 × 10²¹ V/m² where it is small."]}, "run_times": {"this_property": ["r²SCAN single point with electric field gradients, 2 runs (12 atoms): 13 s (360 k-points) and 28 s (756 k-points) on 16 vCPUs (AMD EPYC).", "r²SCAN single point (12 atoms, 360 k-points): 23 s on 16 vCPUs (AMD EPYC).", "Together these used 17 vCPU-minutes."]}}